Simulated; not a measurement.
{"formula": "SrYAuTe3", "space_group": "Cmcm", "property": "Mössbauer parameters", "of": {"nucleus": "197Au"}, "method": {"name": "r²SCAN+rVV10", "program": "dft", "known_error": "Those of linear gold(I) were 11 to 38% too small, and those of square-planar gold(III) up to 1.9 mm/s off, most of all where the measured one is near zero."}, "notes": ["Spin–orbit coupling is left out, which can move the gradients at and beside Au and Te. In our tests it moved some heavy elements' by next to nothing, and Bi's in Bi₂Se₃ by over half.", "The remaining notes are on the crystal's structure and ground state.", "Without spin–orbit coupling, a narrow gap in r²SCAN+rVV10 of a compound of Sb, Te, Hg or Tl can be too wide as well as too narrow.", "With spin–orbit coupling a gap in r²SCAN+rVV10 is usually too narrow, so it needn't be nearer the real one than the gap without."], "structure": {"cell": {"a": 4.357, "b": 14.628, "c": 11.35}, "sites": [["Sr", "4c", 0, 0.2359, 0.25], ["Y", "4a", 0, 0, 0], ["Au", "4c", 0, 0.5333, 0.25], ["Te", "4c", 0, 0.912, 0.25], ["Te", "8f", 0, 0.3557, 0.5546]], "relaxed_in": "r²SCAN+rVV10", "starting_structure": "a calculated one from the Alexandria database"}, "values": {"sites": {"Au": {"isomer_shift_mm_per_s": null, "quadrupole_splitting_mm_per_s": 0.73, "Vzz_1e21_V_per_m2": 6.38, "asymmetry": 0.68, "Vzz_axis": "along a"}}}, "ground_state": {"method": "r²SCAN+rVV10", "program": "dft", "energy_above_hull_meV_per_atom": 13, "magnetic_order": "none"}, "notes_on_the_results": {"notes": ["The parameters are for atoms at rest. Velocities are for the γ ray of 77.3 keV. The splitting has the sign of eQVzz, for the ground level's tabulated quadrupole moment Q of +547 mb (Stone, IAEA, INDC(NDS)-0833, 2021).", "At Au the isomer shift comes out as −0.49 mm/s.", "By Löwdin's projections in the DFT code, Au's d orbitals hold 9.76 electrons, and dxy + dx²−y² − (dxz + dyz)/2 − dz² is −0.01, with z along the axis of Vzz. These counts move charge from anions to cations, so they compare only between sites with like neighbours, and to about 0.03 electron. A positive imbalance makes Vzz more positive, but uneven p orbitals, which aren't counted, often outweigh it.", "The isomer shift is against a source in Pt, from the density at the nucleus by a straight line that is fitted to the measured shifts of 12 sites. It misses those by nearly a fifth of their range, so the shift isn't given as a value."]}, "run_times": {"this_property": ["r²SCAN+rVV10 single point with electric field gradients (12 atoms, 120 k-points): 75 s on 4 vCPUs (Intel Xeon).", "r²SCAN+rVV10 single point (12 atoms, 120 k-points): 38 s on 4 vCPUs (AMD EPYC).", "Together these used 7.5 vCPU-minutes."]}}